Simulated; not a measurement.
{"formula": "Rh2Pd3Pt2", "space_group": "C2/m", "property": "electric field gradients and quadrupole couplings", "method": {"name": "r²SCAN", "program": "our DFT code", "known_error": "These runs use our DFT code's usual PAW data, as the ground state did."}, "notes": ["The gradients are for atoms at rest. Vzz is the tensor's principal value of largest size. A coupling is the size of eQVzz/h, for the isotope's tabulated quadrupole moment Q (Stone, IAEA, INDC(NDS)-0833, 2021). A site's number counts its element's sites in the structure's order.", "Spin–orbit coupling is left out, which can move the gradients at and beside Pt. In our tests it moved some heavy elements' by next to nothing, and Bi's in Bi₂Se₃ by over half.", "We haven't compared a gradient at Pt with measurement, so the known error doesn't cover it.", "The gradients are those of the magnetic state, whose order, uneven filling of the orbitals or slight distortion can give a site a gradient or an asymmetry that the structure's symmetry forbids. Where it makes a site's atoms differ, the largest is given. An NQR line leaves out the hyperfine field of that order, which would split it.", "The remaining notes are on the crystal's structure and ground state.", "The magnetic orders were compared without spin–orbit coupling, which is strong on Rh, and can change which is lowest.", "r²SCAN can give a metal moments that are too large, or that the real one lacks, and can choose the wrong order."], "caution": "Some of these results are doubtful; see the notes after them.", "values": {"sites": {"Rh": {"Vzz_1e21_V_per_m2": -0.97, "asymmetry": 0.05}, "Pd1": {"Vzz_1e21_V_per_m2": -1.26, "asymmetry": 0.98, "isotope": "105Pd", "quadrupole_coupling_size_MHz": 20.1, "highest_NQR_line_MHz": 5.33}, "Pd2": {"Vzz_1e21_V_per_m2": 0.39, "asymmetry": 0.05, "isotope": "105Pd", "quadrupole_coupling_size_MHz": 6.29, "highest_NQR_line_MHz": 1.89}, "Pt": {"Vzz_1e21_V_per_m2": -1.4, "asymmetry": 0.22, "Vzz_axis": "at 22° to its shortest bond (to Pd)"}}}, "structure": {"cell": {"a": 8.71, "b": 3.894, "c": 6.188, "beta": 98.33}, "sites": [["Rh", "4i", 0.4273, 0, 0.2919], ["Pd", "2a", 0, 0, 0], ["Pd", "4i", 0.2861, 0, 0.8569], ["Pt", "4i", 0.1408, 0, 0.4256]], "relaxed_in": "r²SCAN", "starting_structure": "a calculated one from the Alexandria database"}, "ground_state": {"method": "r²SCAN", "program": "our DFT code", "energy_above_hull_meV_per_atom": 36, "magnetic_order": "ferromagnetic"}, "notes_on_the_results": {"notes": ["By Löwdin's projections in our DFT code, Pt's d orbitals hold 8.91 electrons, and dxy + dx²−y² − (dxz + dyz)/2 − dz² is −0.04, with z along the axis of Vzz. These counts move charge from anions to cations, so they compare only between sites with like neighbours, and to about 0.03 electron. A positive imbalance makes Vzz more positive, but uneven p orbitals, which aren't counted, often outweigh it.", "The gradient at Pd1, Pd2 and Pt is what is left of large parts that cancel. In our repeats of gradients over 0.3 × 10²¹ V/m² that passed our other checks, our DFT code's and VASP's sizes differed by over a quarter at 3 of 36 sites of Pd.", "At Rh, Pd1 and Pd2, a coarser mesh of k-points may change the gradient by up to a quarter, or by 0.04 × 10²¹ V/m² where it is small.", "Where the asymmetry is near 1, Vzz's sign and axis say little."]}, "run_times": {"this_property": ["Our DFT code, r²SCAN single point with electric field gradients (7 atoms, 4,032 k-points, spin-polarised): 1.7 min on 16 vCPUs (Intel Xeon).", "Our DFT code, r²SCAN single point with electric field gradients on a coarser k-mesh as a check (7 atoms, 1,944 k-points, spin-polarised): 96 s on 16 vCPUs (Intel Xeon).", "Our DFT code, r²SCAN single point (7 atoms, 864 k-points, spin-polarised): 62 s on 16 vCPUs (AMD EPYC).", "Together these used 70 vCPU-minutes."]}}